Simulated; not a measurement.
{"formula": "NiRhZn3", "space_group": "Cmcm", "property": "Bader charges", "method": {"name": "r²SCAN, with Bader's analysis of the density", "program": "our DFT code", "known_error": "In our tests on over 100 crystals, our DFT code's and VASP's mean charges of an element differed by 0.01 e in the median, and by about 0.3 e at most, in perchlorates, where our DFT code's match a calculation with all the electrons."}, "notes": ["Sites are numbered by element in the order of the structure's list, and are given only where an element's atoms differ by 0.05 e or more.", "A Bader charge is not an oxidation state: in a salt it's usually smaller, and in an alloy it also counts how the atoms share the space.", "Our own script averages the atoms' charges, and gives any maximum of the density on a bond between two like atoms of a non-metal or metalloid to those atoms.", "Electrons between the atoms, as in an electride, count as an atom's unless the density has a maximum there."], "structure": {"cell": {"a": 4.123, "b": 15.041, "c": 4.123}, "sites": [["Ni", "4c", 0, 0.151, 0.25], ["Rh", "4c", 0, 0.3491, 0.25], ["Zn", "4c", 0, 0.5533, 0.25], ["Zn", "4c", 0, 0.7498, 0.25], ["Zn", "4c", 0, 0.9449, 0.25]], "relaxed_in": "r²SCAN", "starting_structure": "a calculated one from the Alexandria database"}, "values": {"mean_charges_e": {"Ni": -0.15, "Rh": -0.68, "Zn": 0.28}, "charges_of_unlike_sites_e": {"Zn1": 0.25, "Zn2": 0.36, "Zn3": 0.22}, "mean_basin_volumes_Å3": {"Ni": 12.4, "Rh": 16.6, "Zn": 11.6}}, "ground_state": {"method": "r²SCAN", "program": "our DFT code", "energy_above_hull_meV_per_atom": 50, "magnetic_order": "none"}, "run_times": {"this_property": ["Our DFT code, r²SCAN single point with Bader charges (10 atoms, 672 k-points): 53 s on 4 vCPUs (AMD EPYC)."]}}